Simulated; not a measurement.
{"formula": "Ca2PtZn", "space_group": "P4/mmm", "property": "optical response and colour of a metal", "method": {"name": "r²SCAN", "program": "dft", "known_error": "In our tests on 21 metals, its reflectance near 633 nm missed the measured one by 4 percentage points in the median, but by 19 to 28 in copper, TiN and AuAl₂, and in an earlier test by 38 in VN."}, "notes": ["The spectrum is that of independent particles, without local fields or spin–orbit coupling. The free electrons' damping isn't calculated, but taken as 0.1 eV. The transitions between bands are smeared by 0.1 eV, and their lifetimes, which would smooth peaks and dips, are left out.", "A reflectance is a flat surface's at normal incidence, and the colour is that of its mirror reflection in daylight. They and ε are means over polarisations. The film is free-standing and has that mean ε, and the sunlight is AM1.5G. The sphere is far smaller than the wavelength, and a value for a range is a mean over photon energy.", "The lowest plasmon is taken as the first energy at which ε₁ rises through zero with an ε₂ under 2, or under 5 if that zero is sharp. The strongest peak of energy loss can lie far higher."], "caution": "The crystal's structure or ground state is in some doubt; see the notes after the results.", "structure": {"cell": {"a": 3.564, "c": 7.062}, "sites": [["Ca", "2g", 0, 0, 0.2336], ["Pt", "1c", 0.5, 0.5, 0], ["Zn", "1d", 0.5, 0.5, 0.5]], "relaxed_in": "r²SCAN", "starting_structure": "a guess, made by putting other elements into a known structure and scaling its cell"}, "values": {"unscreened_plasma_energy_of_free_electrons_eV": 5.7, "least_unscreened_plasma_energy_over_polarisations_eV": 5.43, "polarisation_of_plasmon_and_onset": "along c", "lowest_plasmon_eV": 5.43, "interband_onset_eV": null, "reflectance_percent": {"450 nm": 51, "550 nm": 70, "633 nm": 68, "650 nm": 68}, "permittivity_at_633_nm": {"ε1": -11, "ε2": 11}, "interband_ε2": {"0.5 eV": 16, "0.75 eV": 13, "1 eV": 14, "1.25 eV": 36, "1.5 eV": 22, "2 eV": 9.9, "3 eV": 4.8, "5 eV": 3.8}, "plasmonic_quality_−ε1/ε2_at_633_nm": 1.0, "colour_CIELAB": {"L*": 86, "a*": -5, "b*": 15, "C*": 16}, "sunlight_absorbed_by_an_opaque_piece_percent": 32, "daylight_through_a_10_nm_film_percent": 43, "width_of_hyperbolic_range_eV": 0.0, "absorption_of_a_small_sphere_in_water_um2_per_um3": {"400 to 700 nm": 37, "700 to 1350 nm": 5.1}, "mean_interband_ε2_from_800_to_2500_nm": 20}, "ground_state": {"method": "r²SCAN", "program": "dft", "energy_above_hull_meV_per_atom": 117, "magnetic_order": "none"}, "notes_on_the_results": {"notes": ["The free electrons' plasma energy is 5.70 eV (5.4 across c and 6.2 along c). The plasmon is given for light polarised along c, where the crystal conducts best. That polarisation's ε₁ first rises through zero at 4.09 eV, but with an ε₂ of 4.8 that is too damped to count as a plasmon. With such a loss a zero counts only if its width is under a fifth of its energy, and this one's width is 4.06 eV. The lowest zero that is sharp, or has little loss, is the plasmon at 5.43 eV. By axis, the lowest plasmons are: none under 8 eV (a zero at 1.05 eV is too damped) across c and 5.43 eV (a zero at 4.09 eV is too damped) along c.", "Up to 8 eV, the mean ε₂ of the transitions between bands has local peaks of 38 at 1.3 eV, 5.9 at 3.4 eV and 5.5 at 6.2 eV. For light polarised along c, the ε₂ of the transitions between bands is already over 1 at 0.3 eV, the lowest energy that is looked at, so no onset is given. A clear window, in which it stays under 1 just above the plasmon, is looked for only where the plasmon lies under 5 eV.", "At 633 nm, by axis, ε is −14 + 9.8i across c and −3.7 + 12i along c. Depending on the polarisation, it reflects 76% across c and 53% along c, a contrast of 23 points.", "Between 0.5 and 5 eV, a small sphere of it in water absorbs with its most prominent peak at 2.76 eV, where its cross-section for each volume is 63 μm² per μm³ and ε is −2.8 + 4.0i for the polarisation that absorbs most. By 5 eV that cross-section has risen further, to 80. The sphere's plasmon needs ε₁ near −3.5 and a small ε₂.", "From 4.10 eV to 4.65 eV, ε₁ is negative for one polarisation and positive for another, and that is the widest of several such stretches. But to count as hyperbolic it has to be larger in size than ε₂ in both, and no such range is 0.05 eV wide. Within that stretch it comes nearest at 4.20 eV, where ε is −0.71 + 5.0i across c and 0.14 + 5.1i along c.", "The remaining notes are on the crystal's structure and ground state.", "The crystal's relaxation began in space group Pmmm with 4 atoms in the primitive cell, and ended within 0.03 Å of the higher symmetry of space group P4/mmm.", "The crystal lies 117 meV per atom above another structure of this formula, one from OQMD in space group P2_1/m."]}, "run_times": {"this_property": ["r²SCAN single point with independent-particle optics (4 atoms, 648 k-points, 324-point k-mesh for the optics, 67 bands, k·p interpolation between the k-points): 89 s on 4 vCPUs (Intel Xeon)."]}}